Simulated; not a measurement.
{"formula": "Ti2MnRh9", "space_group": "P4/mmm", "property": "magnetic moments under pressure", "method": {"name": "r²SCAN, from cells of slightly less and more volume with the shape and atoms relaxed, at 0 K", "program": "dft", "known_error": "In our tests of r²SCAN on three strongly magnetic metals, the net moment's fall with pressure was within 12% of the measured one in two of them, but three times too small in YFe₂, and in 29 crystals whose d ln m/d ln V was 1 or more, another meta-GGA found no magnetic order in half, and typically differed by a factor of two in the rest."}, "notes": ["The remaining notes are on the crystal's structure and ground state.", "r²SCAN can give a metal moments that are too large, or that the real one lacks, and can choose the wrong order."], "caution": "The crystal's structure or ground state is in some doubt; see the notes after the results.", "structure": {"cell": {"a": 3.814, "c": 11.443}, "sites": [["Ti", "2g", 0, 0, 0.3326], ["Mn", "1a", 0, 0, 0], ["Rh", "1c", 0.5, 0.5, 0], ["Rh", "2e", 0, 0.5, 0.5], ["Rh", "2h", 0.5, 0.5, 0.3334], ["Rh", "4i", 0, 0.5, 0.1661]], "relaxed_in": "r²SCAN", "starting_structure": "a calculated one from the Alexandria database"}, "values": {"log_moment_slope_with_log_volume": 0.73, "hydrostatic_bulk_modulus_GPa": 239}, "ground_state": {"method": "r²SCAN", "program": "dft", "energy_above_hull_meV_per_atom": 0, "magnetic_order": "antiferromagnetic", "kind_of_order_is_decided_in_this_method": false}, "notes_on_the_results": {"notes": ["With 2% less and more volume (steps of 0.02 in ln V), and the shape and atoms relaxed, in the same magnetic order, the pressure changes by +5.01 and −4.54 GPa, which is a bulk modulus of 239 GPa. Each 1% of volume changes a by 0.33% and c by 0.33%.", "The integral of the spin density's size, which is 0.39 μB per atom, changes by −1.51% when squeezed and by +1.42% when stretched, so d ln m/d ln V is 0.73.", "The remaining notes are on the crystal's structure and ground state.", "The magnetic order is undecided, since the lowest states are too close to rank with confidence."]}, "run_times": {"this_property": ["r²SCAN relaxation in a fixed cell, 6 runs (24 atoms, 270 k-points, spin-polarised): from 1.8 min to 2.8 min (both of those: 4 steps) on 16 vCPUs (Intel Xeon), summing to 14 min."]}}